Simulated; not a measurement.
{"step": "CH3O* → HCHO* + H*", "face": "tetragonal MoSi₂(110)", "about": "Part of a network of reactions for the thermal atomic layer deposition of MoSi2 on itself. The slab was cut from the crystal at rev-vdW-DF2's lattice (a = 3.215, c = 7.867 Å), and is 6.8 Å thick, with its lowest 50% of atoms held and Mo and Si outermost. In rev-vdW-DF2 its surface energy is 8% above that of the lowest face that was tried, (112), at chemical potentials midway between those of the film's equilibria with its two neighbouring solids. In rev-vdW-DF2's tests of this slab with Cl, CO and an adatom, a finer k-mesh than the energies' moved an energy of adsorption by up to 0.005 eV (0.2%), a wider cell (where the site was the same) by 0.007 eV (0.3%), and more held layers by 0.04 eV (2.1%), where the percentages are of those energies' mean size. The film is taken to be this form of the crystal, though it may grow in another, or be amorphous.", "method": "Plane-wave PAW DFT in our DFT code. rev-vdW-DF2 made the structures and vibrations, from starts that learned potentials proposed, and r²SCAN+rVV10, optB88-vdW and RPBE are single points on those structures. optB88-vdW is close kin to rev-vdW-DF2, so their agreement shows little, and RPBE has no dispersion, so it binds large fragments too weakly. A star marks what is adsorbed. Each fragment is alone in its cell on a clean face, where a film that grows is crowded and rough. Energies are electronic, with no zero-point energy unless they say so. The slab is Mo28Si56, with its lowest 42 atoms held, in a cell of 1.25 nm² by 22.5 Å, with a dipole correction. Its k-mesh is 2×2 shifted for structures and 3×3 for energies, which are extrapolated from a Gaussian smearing of 0.2 eV. Each energy had a search for lower electronic states. rev-vdW-DF2's also tested for a magnet, and the other methods have spin only where it found one. Wavenumbers are with the slab held still, so by the reduced mass the stretch of a bond to one of its atoms is too low, by up to about half where that atom is much the lighter. Reactants and products are each at their lowest found, and apart, from runs that aren't among those timed here. Atoms count as bonded within 1.22 times the sum of their covalent radii plus 0.1 Å, and hollows of different stacking aren't told apart.", "search": "The learned potential PET-MAD began 18 scans and 40 guesses with the bonds half made, and refined the lowest, which it also tried at 24 other places. Another learned potential climbed from 32 copies of the lowest tops. DFT tried 4 of the lowest paths, and a lower one may exist. Moves between sites and conformers are taken to be faster than the step. One calculator jumped between all these structures, which is the likely cause of any warning on its trajectory's energy.", "known_errors": ["Against 15 barriers of small molecules on Ru, Rh, Ir and NiAl, derived from measurements (three are those of functionals that match molecular beams, one of them RPBE), the mean absolute error was 0.41 eV (46% of the mean size) in rev-vdW-DF2, 0.50 (55%) in r²SCAN+rVV10, 0.35 (39%) in optB88-vdW and 0.16 (18%) in RPBE. On average rev-vdW-DF2 put the 7 from the gas 0.56 eV (77%) too low, the 5 splittings on the surface 0.29 eV (31%) too low and the 3 recombinations 0.28 eV (22%) too high. In rev-vdW-DF2, 29 differences between them of over 0.2 eV (0.87 on average) were 58% off, and 86% had the right sign. So rev-vdW-DF2 missed our pass mark (0.2 eV and 25%, with differences under 50% off and 85% right in sign). RPBE met it. Trends between faces are barely tested. No measured case had a halogen, a precursor or a large ligand, or was on Mo or a silicide.", "A random 162 steps were searched again on PET-MAD alone, about three times as hard and from another seed. In rev-vdW-DF2 its top was over 0.1 eV lower (about 14% of a typical barrier) in 24, and that much higher in 11. Only 10 of the lower ones were converged saddles that lead to the products, and those were at most 0.5 eV lower.", "As a test of the program alone, VASP made r²SCAN+rVV10 single points on the same structures for 1099 steps of smaller fragments without spin. Its barriers differed from our DFT code's by a mean 0.004 eV (0.6% of their mean size), and by at most 0.03."], "outcome": "The top is a saddle that was converged on DFT's forces, with a negative curvature along its mode. DFT relaxations from its two sides gave the structures before and after it. Those could stop at 0.05 eV/Å, so either may be a shelf and no true minimum.", "top_above_the_reactants_eV": {"rev-vdW-DF2": 1.03, "r²SCAN+rVV10": 1.04, "optB88-vdW": 1.11, "RPBE": 1.18, "range": "0.15 eV, 14% of their mean size (0.08 eV without RPBE)"}, "reaction_energy_eV": {"rev-vdW-DF2": -0.02, "r²SCAN+rVV10": -0.12, "optB88-vdW": 0.05, "RPBE": 0.34, "range": "0.46 eV, 347% of their mean size (0.17 eV without RPBE)", "signs": "differ"}, "rates": {"about": "By transition-state theory, at kT/h over the highest in free energy of the top and the two sides, with no tunnelling, diffusion or count of equivalent paths. Where two fragments meet, a constant is per site, and is to be multiplied by both coverages. The adsorbate's atoms vibrate harmonically on a rigid slab, with imaginary modes and those under 50 cm⁻¹ raised to that, which understates the entropy of what is loosely bound.", "°C": [200, 300, 400], "forward": {"rev-vdW-DF2_zero_point_change_to_the_top_eV": -0.14, "rev-vdW-DF2_prefactor_over_the_top_at_300_°C_per_s": "2.7e+11", "log10_rate_constant_per_s": {"rev-vdW-DF2": [2.0, 3.6, 4.8], "r²SCAN+rVV10": [1.8, 3.5, 4.7], "optB88-vdW": [1.1, 2.9, 4.2], "RPBE": [0.3, 2.2, 3.6], "range": [1.7, 1.4, 1.2], "range_without_RPBE": [0.9, 0.7, 0.6]}}, "backward": {"rev-vdW-DF2_zero_point_change_to_the_top_eV": 0.03, "rev-vdW-DF2_prefactor_over_the_top_at_300_°C_per_s": "7.5e+12", "log10_rate_constant_per_s": {"rev-vdW-DF2": [1.4, 3.4, 4.9], "r²SCAN+rVV10": [0.2, 2.4, 4.0], "optB88-vdW": [1.3, 3.4, 4.8], "RPBE": [3.6, 5.3, 6.4], "range": [3.4, 2.9, 2.4], "range_without_RPBE": [1.2, 1.0, 0.9]}}}, "in_rev-vdW-DF2": {"apart": {"CH3O*": "O to 1 Mo", "HCHO*": "C to 1 Mo and 1 Si; H to 1 Mo; O to 1 Mo and 1 Si", "H*": "H to 1 Mo"}, "along_the_path": {"before": {"eV_against_the_top_on_the_structures_mesh": -0.94, "parting_C1–H4_Å": 1.1, "bonded": "O to 1 Mo and 1 Si"}, "top": {"eV_against_the_top_on_the_structures_mesh": 0.0, "parting_C1–H4_Å": 1.66, "bonded": "C to 1 Mo; H to 1 Mo and 1 Si; O to 1 Si"}, "after": {"eV_against_the_top_on_the_structures_mesh": -0.16, "parting_C1–H4_Å": 2.19, "bonded": "C to 1 Mo; H to 1 Mo and 1 Si; O to 1 Si"}}, "at_the_top": {"bonds_to_the_slab_Å": {"C1–Mo(s)": [2.43], "H4–Mo(s)": [1.79], "H4–Si(s)": [1.85], "O5–Si(s)": [1.73]}, "own_bonds_Å": {"C1–H2": 1.1, "C1–H3": 1.1, "C1–O5": 1.42}, "bader_charge_e": -1.23, "bader_charges_e": {"C1": 0.27, "H2": 0.03, "H3": 0.03, "H4": -0.27, "O5": -1.29}, "work_function_eV": {"clean": 4.45, "with_it": 4.47}, "d_band_centre_of_the_bonded_atoms_when_clean_eV": -0.11, "largest_move_of_a_slab_atom_Å": 0.25, "wavenumbers_cm-1": "670i 155 204 262 400 532 707 765 921 1096 1141 1418 1625 2909 2970", "structure_Å": "C1 0.00 0.00 2.14; H2 0.89 0.61 2.37; H3 -0.70 0.07 2.99; H4 -1.36 -0.01 1.20; O5 0.33 -1.35 1.90; Mo(s) -0.51 0.97 -0.03; Si(s) -2.25 -1.07 -0.02; Si(s) 0.41 -1.61 0.19"}}, "run_times": ["a search for a fragment's poses with the learned potential PET-MAD (89 atoms): 209 s on 16 vCPUs (Intel Xeon).", "a search for a step's saddles with the learned potential PET-MAD (89 atoms): 835 s on 16 vCPUs (Intel Xeon).", "rev-vdW-DF2 search for a saddle and its ends in our DFT code, with the learned potential PET-MAD choosing the steps, 2 runs (89 atoms): 660 to 1,277 s each on 16 vCPUs (AMD EPYC).", "rev-vdW-DF2 relaxation of a slab in our DFT code (84 atoms): 23 s on 16 vCPUs (AMD EPYC).", "rev-vdW-DF2 single point on a slab in our DFT code, with a search for lower electronic states, 3 runs (84 to 89 atoms): 35 to 324 s each on 16 vCPUs (AMD EPYC, Intel Xeon).", "r²SCAN+rVV10 single point on a slab in our DFT code, with a search for lower electronic states, 2 runs (84 to 89 atoms): 157 to 251 s each on 16 vCPUs (AMD EPYC, Intel Xeon).", "optB88-vdW single point on a slab in our DFT code, with a search for lower electronic states, 2 runs (84 to 89 atoms): 61 to 63 s each on 16 vCPUs (AMD EPYC, Intel Xeon).", "RPBE single point on a slab in our DFT code, with a search for lower electronic states, 2 runs (84 to 89 atoms): 33 to 101 s each on 16 vCPUs (AMD EPYC, Intel Xeon).", "searches for saddles and their ends with a learned potential, and not DFT (89 atoms): 23 s on one shared H100.", "rev-vdW-DF2 force constants of an adsorbate by finite differences in our DFT code (89 atoms): 363 s on 16 vCPUs (AMD EPYC)."]}